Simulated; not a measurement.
{"film": "amorphous In–Ga–Zn oxide (In:Ga:Zn = 4:1:1)", "defect": "one added H", "method": "Plane-wave PAW DFT in VASP 6.6.1, with the potentials In_d, Ga_d_GW, Zn, O and H, at 450 eV, in a periodic amorphous cell of about 72 metal atoms, made self-consistent at the one k-point (¼, ¼, ¼). Each run begins with a rough one in PBEsol, which in a charged cell gives a BRMIX warning, as it starts from neutral atoms. Every run is a single point at a structure that r²SCAN relaxed in our DFT code, in a cell that a learned potential had quenched. A defect's structure is a minimum from a search about one site. It needn't be the lowest there, nor its charge the stable one. The cell has one defect for about 100 O, and a uniform background cancels any charge. Its O are matched to the perfect film's by the least movement, which also names any vacant site, and a distance from the defect is from the nearest of that site and its H. r²SCAN and LAK are meta-GGAs, and HSE06 is a screened hybrid. A shift is a core electron's binding energy, as XPS sees it, less its element's mean in the perfect cell. An initial-state shift has no hole, and is that of the depth of r²SCAN's 1s level, for the metals too. A shift with the hole comes from the cost in total energy of taking an electron from one atom's O 1s, In 3d, Ga 2p or Zn 2p shell and out of the cell, while the valence electrons relax, without spin, and the atoms and the other core electrons are held. That cost less the 1s level's depth is set against its mean over eight O, or two atoms of that metal, drawn at random from the perfect cell, and the difference is added to the initial-state shift. A defect's cell is aligned with the perfect one on the levels of the half of the atoms that lie furthest from the defect. The atoms described are any hydroxyl's O, the nearest metal to any H on metal and, where electrons are trapped, the nearby metal or pair of metals whose spheres gain most s electrons in r²SCAN. Beside an H, those must also match the metals that hold the electrons in our DFT code. If that leaves no O or no metal, the most changed one is added, which is that within 4 Å whose 1s level the defect moves most, up or down. In, Ga and Zn count as bonded to O within 2.65, 2.35 and 2.5 Å, and to H within 2.45, 2.2 and 2.25, and H to O within 1.3.", "film's_making": "The film is modelled by 7 cubic, periodic and stoichiometric cells of 174 atoms, with no surface and no hydrogen of their own. A learned potential cooled each from a melt, at 10 K/ps from 1,900 to 700 K, at no pressure. 1 more of this film's cells was dropped for beginning to crystallise. r²SCAN relaxed the cells to zero pressure, though a cube keeps a shear stress of about 1 GPa, and aged them: it put a vacancy (neutral, and +2) or a proton at each O, or a hydride beside each metal atom, relaxed, undid that and relaxed again, and kept any form that was over 0.04 eV lower with no O–O or metal–metal bond. A wider search can still find lower ones. A sputtered or ALD film isn't made so, and its structure may differ.", "known_errors": "An initial-state shift can have the wrong sign beside a defect: in our first 450 or so defects, r²SCAN's hole added 0.4 to 1.0 eV at a hydroxyl, and took 0.3 to 1.0 eV from a metal with trapped electrons, 0.2 ± 0.1 from a hydride's metal and 0.1 ± 0.2 from an O beside a vacancy. Beside a charged defect that was alone, with no free carriers, the shifts would be roughly 0.2 eV higher for each positive charge and lower for each negative one, which can be 100% of them, and that isn't added. The few drawn atoms leave the zero of the shifts with a hole unsure by about 0.04 eV, or 8% of a shift of 0.5 eV. In five defects' cells, a cutoff of 600 eV or four k-points moved r²SCAN's shifts by at most 0.01 eV, or 2% of their mean size. Between gases, such shifts were within about 5% of those of PySCF with all electrons, though each metal had only two or three gases. No larger cell was tried, and no second code has repeated a film.", "lab_check": "Against hydroxyls' measured O 1s shifts in eight crystalline hydroxides and oxyhydroxides, r²SCAN's were 14% (0.16 eV) off on average, mostly too small, which passes our bar of 25%. LAK's and HSE06's were 12% off. In amorphous InGaZnO₄, ZnGa₂O₄ and ZnAl₂O₄, seven separations of O 1s from a metal's line, less the same in that metal's own oxide, were 92% (0.23 eV) off in r²SCAN, which misses that bar, though the sources themselves scatter by 0.1 to 0.3 eV. The shifts of metal–metal bonds in GaSe and InSe had the right sign and were 33% too small, but are too few for a test. No shift at a vacancy or a hydride was checked.", "series": "XPS shifts: added H atoms in amorphous In–Ga–Zn oxide (In:Ga:Zn = 4:1:1)", "cell": {"name": "cell 6, site 173", "atoms_with_no_defect": "In48 Ga12 Zn12 O102", "side_Å": 13.17, "film's_density_g/cm³": 6.37}, "charge": "−1", "hydrogen_is": "a hydroxyl", "atoms_within_4_Å_of_the_defect_or_described_below,_by_their_numbers_in_this_cell,_xyz_in_Å": "H 174: 0.00 0.00 0.00; O 96: 0.11 0.95 0.20; O 172: -1.24 -1.67 -0.56; O 100: 1.32 -0.90 -1.78; In 5: -0.91 1.20 2.07; O 128: -0.33 -0.84 2.48; In 42: 2.16 1.61 0.00; O 173: 2.64 -0.46 0.88; In 21: 0.18 0.73 -2.72; O 146: -2.72 0.38 0.90; O 117: -1.84 0.38 -2.51; Zn 67: -2.80 1.11 -0.97; O 150: 1.06 2.42 -1.78; In 23: 0.29 -2.96 -1.21; In 29: 1.57 -1.82 2.23; Ga 51: 3.01 -0.92 -0.94; In 12: -2.66 -1.74 0.90; O 97: 1.15 -3.18 0.67; O 99: 0.87 1.61 3.17; O 84: -1.40 3.23 1.22; In 3: -2.42 -1.74 -2.31; O 114: 3.61 0.81 -1.23; In 14: -0.16 3.86 -0.70; O 105: -2.12 3.09 -1.37; In 31: 2.37 5.25 -0.58", "about_this_form": ["In r²SCAN this form's highest filled level lies over the conduction edge or within 0.3 eV of it, so in a larger cell the band may take its electrons.", "Its H is bonded as at charge +1, and metals nearby trap the two further electrons. Except in Ga-rich films with no In, such forms nearly always lie over their site's form at +1 in HSE06, even with the Fermi level at the conduction edge."], "atoms": [{"line": "O 1s of atom 96", "is": "a hydroxyl's O", "neighbours_(and_how_many_O_each_metal_has)": "In at 2.15 Å (6 O), In at 2.16 Å (5 O); H at 0.978 Å", "from_the_defect_Å": 0.98, "in_the_perfect_film": "In at 2.11 Å (5 O), In at 2.15 Å (7 O), In at 2.24 Å (6 O), In at 2.50 Å (5 O)", "moved_from_there_Å": 0.64, "initial-state_shift_in_r²SCAN_eV": 0.64, "of_which_the_change_from_the_perfect_film_eV": 0.26, "shift_with_the_hole_eV": {"r²SCAN": 1.3, "LAK": 1.44, "HSE06": 1.3}}, {"line": "In 3d of atom 31", "is": "a metal with a share of the trapped electrons", "neighbours": "O at 2.05, 2.19, 2.28 and 2.47 Å; nearest metal In at 2.89 Å", "from_the_defect_Å": 5.79, "in_the_perfect_film": "O at 2.05, 2.12, 2.13, 2.23, 2.40 and 2.46 Å; nearest metal In at 3.19 Å", "moved_from_there_Å": 0.2, "s_electrons_gained_in_r²SCAN": 0.16, "initial-state_shift_in_r²SCAN_eV": 0.07, "of_which_the_change_from_the_perfect_film_eV": 0.15, "shift_with_the_hole_eV": {"r²SCAN": -0.68, "LAK": -0.72, "HSE06": -0.77}}, {"line": "In 3d of atom 14", "is": "a metal with a share of the trapped electrons", "neighbours": "O at 2.18, 2.21, 2.21, 2.25 and 2.36 Å; nearest metal In at 2.89 Å", "from_the_defect_Å": 3.93, "in_the_perfect_film": "O at 2.10, 2.15, 2.15, 2.21, 2.24, 2.41 and 2.62 Å; nearest metal Ga at 2.98 Å", "moved_from_there_Å": 0.52, "s_electrons_gained_in_r²SCAN": 0.09, "initial-state_shift_in_r²SCAN_eV": 0.47, "of_which_the_change_from_the_perfect_film_eV": 0.29, "shift_with_the_hole_eV": {"r²SCAN": -0.13, "LAK": -0.15, "HSE06": -0.2}}], "other_atoms_within_4_Å": {"columns": "the atom (and its neighbours), its distance from the defect in Å, its initial-state shift in r²SCAN, and the change in that from the perfect film, in eV", "rows": ["O 172 (In3) 2.15 -0.73 0.00", "O 100 (In3Ga) 2.39 0.00 -0.18", "In 5 (6 O) 2.56 -0.17 -0.24", "O 128 (In2Ga, was In3Ga) 2.63 -0.01 -0.55", "In 42 (5 O) 2.69 0.59 0.23", "O 173 (In2GaZn) 2.82 0.31 0.02", "In 21 (5 O) 2.83 0.34 -0.06", "O 146 (In3Zn) 2.89 0.18 -0.03", "O 117 (In2Zn2) 3.13 0.27 0.09", "Zn 67 (4 O) 3.16 0.49 0.15", "O 150 (In3Ga) 3.18 0.39 0.05", "In 23 (6 O) 3.21 -0.56 -0.13", "In 29 (6 O) 3.28 0.32 -0.11", "Ga 51 (4 O) 3.28 0.10 0.06", "In 12 (5 O) 3.30 0.01 0.13", "O 97 (In3) 3.45 -0.14 -0.01", "O 99 (InGaZn) 3.66 -0.10 -0.20", "O 84 (In3Ga) 3.72 0.58 0.12", "In 3 (6 O) 3.77 -0.41 0.12", "O 114 (In2Ga) 3.90 -0.20 -0.04", "O 105 (In2GaZn) 3.99 0.41 -0.09"]}, "initial-state_shifts_in_r²SCAN_of_the_cell's_101_O_other_than_a_hydroxyl's": {"mean_change_from_the_perfect_film_of_the_12_within_4_Å_eV": -0.07, "greatest_eV": {"here": 0.77, "at_the_same_sites_in_the_perfect_film": 0.69}, "number_over_+0.8_eV": {"here": 0, "at_the_same_sites_in_the_perfect_film": 0}}, "rough_addition_to_the_shifts_beside_the_defect_if_it_were_alone,_with_no_background_or_free_carriers,_as_a_point_charge_in_the_film's_calculated_static_permittivity_eV": -0.19, "mean_seconds_for_one_hole_on_16_vCPUs,_with_the_last_two_starting_from_r²SCAN's_orbitals": {"the start in PBEsol": 283, "r²SCAN": 467, "LAK": 697, "HSE06": 2650}, "run_times": ["r²SCAN ground state, with core levels and field gradients, in VASP, 2 runs (174 to 175 atoms): 577 to 996 s each on 16 vCPUs (AMD EPYC, Intel Xeon).", "single points with a core hole in r²SCAN, then LAK, then HSE06, in VASP, 3 runs (175 atoms): 3,043 to 4,631 s each on 16 vCPUs (AMD EPYC, Intel Xeon).", "LAK ground state, with core levels and field gradients, in VASP (175 atoms): 895 s on 16 vCPUs (Intel Xeon).", "HSE06 ground state, with core levels and field gradients, in VASP (175 atoms): 2,873 s on 16 vCPUs (Intel Xeon)."]}